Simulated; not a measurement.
{"formula": "CaNiP2O7", "space_group": "P-1", "property": "shifts of the vibrations at Γ with pressure", "method": {"name": "harmonic modes at Γ, from force constants by displacements in r²SCAN+U, in cells with 2% less and more volume, with the shape and atoms relaxed, in the same magnetic order", "program": "The DFT code, with our own scripts for the modes and their slopes", "known_error": "We haven't tested a magnet's slopes against measurement, but in 14 insulators without moments, half of 62 measured slopes, all under 10 cm⁻¹ per GPa, were met within 0.4."}, "notes": ["A Grüneisen parameter is −d ln ν/d ln V, and a slope is that times the frequency over the bulk modulus, both at zero pressure and 0 K.", "In our tests, two codes' Grüneisen parameters differed by up to 0.15 for lines above 170 cm⁻¹, and mostly by up to 0.4 for those from 90 to 150, and none under 90 was compared. For a line near 90 cm⁻¹ that pressure softens fast, they were −5.9 and −4.4.", "Polar modes are taken at their transverse frequencies.", "The cell's angles change too, so the axes' changes needn't add up to the volume's.", "The remaining notes are on the crystal's structure and ground state.", "In our tests on oxides of divalent Mn or Ni, the gap in r²SCAN with a U was mostly too narrow, by up to 1.8 eV.", "r²SCAN+U can choose the wrong magnetic order, or give one to a crystal that really has none."], "structure": {"cell": {"a": 6.4, "b": 6.512, "c": 6.576, "alpha": 66.28, "beta": 87.6, "gamma": 82.68}, "sites": [["Ca", "2i", 0.1358, 0.2341, 0.3149], ["Ni", "2i", 0.3532, 0.4003, 0.7215], ["P", "2i", 0.1412, 0.7316, 0.2483], ["P", "2i", 0.3738, 0.8605, 0.8286], ["O", "2i", 0.0303, 0.3923, 0.7901], ["O", "2i", 0.0644, 0.8833, 0.3636], ["O", "2i", 0.2228, 0.8953, 0.0176], ["O", "2i", 0.2715, 0.7056, 0.7535], ["O", "2i", 0.3277, 0.5511, 0.3658], ["O", "2i", 0.3776, 0.1012, 0.656], ["O", "2i", 0.4113, 0.246, 0.0609]], "relaxed_in": "r²SCAN+U (U = 2.4 eV on Ni)", "starting_structure": "a measured one from the Crystallography Open Database"}, "values": {"highest_mode_slope_cm-1_per_GPa": 6.0, "highest_mode_gruneisen_parameter": 0.41, "least_gruneisen_parameter_of_modes_from_50_cm-1": null, "modes": [{"frequency_cm-1": 84, "symmetry": "Ag", "allowed_in": "Raman", "gruneisen_parameter": null, "slope_cm-1_per_GPa": null, "kinetic_energy_and_motion": "Ca 73%, O 23%"}, {"frequency_cm-1": 108, "symmetry": "Ag", "allowed_in": "Raman", "gruneisen_parameter": 1.7, "slope_cm-1_per_GPa": 2.3, "kinetic_energy_and_motion": "O 46%, Ni 23%, Ca 23%"}, {"frequency_cm-1": 117, "symmetry": "Au", "allowed_in": "infrared", "gruneisen_parameter": -1.7, "slope_cm-1_per_GPa": -2.4, "kinetic_energy_and_motion": "Ca 55%, O 29%"}, {"frequency_cm-1": 127, "symmetry": "Ag", "allowed_in": "Raman", "gruneisen_parameter": 0.5, "slope_cm-1_per_GPa": 0.7, "kinetic_energy_and_motion": "O 49%, P 24%, Ca 22%"}, {"frequency_cm-1": 129, "symmetry": "Au", "allowed_in": "infrared", "gruneisen_parameter": 1.0, "slope_cm-1_per_GPa": 1.6, "kinetic_energy_and_motion": "Ca 62%, O 20%"}, {"frequency_cm-1": 138, "symmetry": "Ag", "allowed_in": "Raman", "gruneisen_parameter": 0.9, "slope_cm-1_per_GPa": 1.5, "kinetic_energy_and_motion": "O 62%, Ni 21%"}, {"frequency_cm-1": 160, "symmetry": "Ag", "allowed_in": "Raman", "gruneisen_parameter": 0.5, "slope_cm-1_per_GPa": 0.9, "kinetic_energy_and_motion": "Ni 41%, O 27%, P 18%"}, {"frequency_cm-1": 165, "symmetry": "Au", "allowed_in": "infrared", "gruneisen_parameter": 2.1, "slope_cm-1_per_GPa": 4.2, "kinetic_energy_and_motion": "O 87%; bends P₂O₇ groups"}, {"frequency_cm-1": 174, "symmetry": "Ag", "allowed_in": "Raman", "gruneisen_parameter": 0.53, "slope_cm-1_per_GPa": 1.1, "kinetic_energy_and_motion": "O 52%, Ni 28%, P 17%"}, {"frequency_cm-1": 187, "symmetry": "Au", "allowed_in": "infrared", "gruneisen_parameter": 1.36, "slope_cm-1_per_GPa": 3.1, "kinetic_energy_and_motion": "O 53%, Ni 28%, P 17%; turns P₂O₇ groups"}, {"frequency_cm-1": 187, "symmetry": "Ag", "allowed_in": "Raman", "gruneisen_parameter": 0.68, "slope_cm-1_per_GPa": 1.6, "kinetic_energy_and_motion": "O 47%, Ni 19%, P 18%"}, {"frequency_cm-1": 192, "symmetry": "Ag", "allowed_in": "Raman", "gruneisen_parameter": 1.58, "slope_cm-1_per_GPa": 3.7, "kinetic_energy_and_motion": "Ni 68%, O 17%"}, {"frequency_cm-1": 207, "symmetry": "Au", "allowed_in": "infrared", "gruneisen_parameter": 0.8, "slope_cm-1_per_GPa": 2.0, "kinetic_energy_and_motion": "O 54%, Ni 23%, Ca 16%"}, {"frequency_cm-1": 207, "symmetry": "Au", "allowed_in": "infrared", "gruneisen_parameter": 1.58, "slope_cm-1_per_GPa": 4.0, "kinetic_energy_and_motion": "Ni 40%, O 39%, Ca 19%"}, {"frequency_cm-1": 209, "symmetry": "Ag", "allowed_in": "Raman", "gruneisen_parameter": 2.89, "slope_cm-1_per_GPa": 7.4, "kinetic_energy_and_motion": "O 66%, P 16%"}, {"frequency_cm-1": 222, "symmetry": "Ag", "allowed_in": "Raman", "gruneisen_parameter": 0.85, "slope_cm-1_per_GPa": 2.3, "kinetic_energy_and_motion": "O 76%"}, {"frequency_cm-1": 226, "symmetry": "Au", "allowed_in": "infrared", "gruneisen_parameter": 0.92, "slope_cm-1_per_GPa": 2.6, "kinetic_energy_and_motion": "O 50%, Ni 38%"}, {"frequency_cm-1": 247, "symmetry": "Au", "allowed_in": "infrared", "gruneisen_parameter": 1.46, "slope_cm-1_per_GPa": 4.4, "kinetic_energy_and_motion": "O 53%, Ni 31%"}, {"frequency_cm-1": 250, "symmetry": "Ag", "allowed_in": "Raman", "gruneisen_parameter": 0.9, "slope_cm-1_per_GPa": 2.8, "kinetic_energy_and_motion": "O 54%, Ca 22%, Ni 21%"}, {"frequency_cm-1": 257, "symmetry": "Au", "allowed_in": "infrared", "gruneisen_parameter": 0.64, "slope_cm-1_per_GPa": 2.0, "kinetic_energy_and_motion": "O 45%, Ca 19%, Ni 19%"}, {"frequency_cm-1": 258, "symmetry": "Ag", "allowed_in": "Raman", "gruneisen_parameter": 1.45, "slope_cm-1_per_GPa": 4.6, "kinetic_energy_and_motion": "Ca 41%, O 34%"}, {"frequency_cm-1": 261, "symmetry": "Ag", "allowed_in": "Raman", "gruneisen_parameter": 1.34, "slope_cm-1_per_GPa": 4.3, "kinetic_energy_and_motion": "O 67%, Ni 17%; stretches Ni–O"}, {"frequency_cm-1": 269, "symmetry": "Au", "allowed_in": "infrared", "gruneisen_parameter": 1.84, "slope_cm-1_per_GPa": 6.1, "kinetic_energy_and_motion": "O 79%; bends P₂O₇ groups"}, {"frequency_cm-1": 271, "symmetry": "Au", "allowed_in": "infrared", "gruneisen_parameter": 1.46, "slope_cm-1_per_GPa": 4.9, "kinetic_energy_and_motion": "O 73%"}, {"frequency_cm-1": 281, "symmetry": "Ag", "allowed_in": "Raman", "gruneisen_parameter": 1.87, "slope_cm-1_per_GPa": 6.5, "kinetic_energy_and_motion": "O 68%, Ni 16%"}, {"frequency_cm-1": 323, "symmetry": "Au", "allowed_in": "infrared", "gruneisen_parameter": 1.02, "slope_cm-1_per_GPa": 4.0, "kinetic_energy_and_motion": "O 50%, Ca 34%"}, {"frequency_cm-1": 331, "symmetry": "Ag", "allowed_in": "Raman", "gruneisen_parameter": 0.95, "slope_cm-1_per_GPa": 3.9, "kinetic_energy_and_motion": "O 56%, Ca 33%"}, {"frequency_cm-1": 355, "symmetry": "Ag", "allowed_in": "Raman", "gruneisen_parameter": 0.95, "slope_cm-1_per_GPa": 4.2, "kinetic_energy_and_motion": "O 84%; bends P₂O₇ groups"}, {"frequency_cm-1": 361, "symmetry": "Au", "allowed_in": "infrared", "gruneisen_parameter": 0.96, "slope_cm-1_per_GPa": 4.3, "kinetic_energy_and_motion": "O 82%; bends P₂O₇ groups"}, {"frequency_cm-1": 372, "symmetry": "Au", "allowed_in": "infrared", "gruneisen_parameter": 0.89, "slope_cm-1_per_GPa": 4.1, "kinetic_energy_and_motion": "O 87%; bends P₂O₇ groups"}, {"frequency_cm-1": 386, "symmetry": "Ag", "allowed_in": "Raman", "gruneisen_parameter": 0.97, "slope_cm-1_per_GPa": 4.6, "kinetic_energy_and_motion": "O 86%; bends P₂O₇ groups"}, {"frequency_cm-1": 408, "symmetry": "Ag", "allowed_in": "Raman", "gruneisen_parameter": 0.91, "slope_cm-1_per_GPa": 4.6, "kinetic_energy_and_motion": "O 89%; bends P₂O₇ groups"}, {"frequency_cm-1": 415, "symmetry": "Au", "allowed_in": "infrared", "gruneisen_parameter": 0.9, "slope_cm-1_per_GPa": 4.6, "kinetic_energy_and_motion": "O 91%; bends P₂O₇ groups"}, {"frequency_cm-1": 426, "symmetry": "Ag", "allowed_in": "Raman", "gruneisen_parameter": 0.56, "slope_cm-1_per_GPa": 3.0, "kinetic_energy_and_motion": "O 96%; bends P₂O₇ groups"}, {"frequency_cm-1": 441, "symmetry": "Au", "allowed_in": "infrared", "gruneisen_parameter": 0.77, "slope_cm-1_per_GPa": 4.2, "kinetic_energy_and_motion": "O 89%; bends P₂O₇ groups"}, {"frequency_cm-1": 485, "symmetry": "Ag", "allowed_in": "Raman", "gruneisen_parameter": 0.33, "slope_cm-1_per_GPa": 2.0, "kinetic_energy_and_motion": "O 88%; bends P₂O₇ groups"}, {"frequency_cm-1": 490, "symmetry": "Au", "allowed_in": "infrared", "gruneisen_parameter": 0.45, "slope_cm-1_per_GPa": 2.7, "kinetic_energy_and_motion": "O 83%, P 17%; bends P₂O₇ groups"}, {"frequency_cm-1": 521, "symmetry": "Ag", "allowed_in": "Raman", "gruneisen_parameter": 0.18, "slope_cm-1_per_GPa": 1.2, "kinetic_energy_and_motion": "O 76%, P 21%; bends P₂O₇ groups"}, {"frequency_cm-1": 536, "symmetry": "Au", "allowed_in": "infrared", "gruneisen_parameter": 0.33, "slope_cm-1_per_GPa": 2.2, "kinetic_energy_and_motion": "O 67%, P 32%; bends P₂O₇ groups"}, {"frequency_cm-1": 543, "symmetry": "Au", "allowed_in": "infrared", "gruneisen_parameter": 0.03, "slope_cm-1_per_GPa": 0.2, "kinetic_energy_and_motion": "O 71%, P 28%; bends P₂O₇ groups"}, {"frequency_cm-1": 544, "symmetry": "Ag", "allowed_in": "Raman", "gruneisen_parameter": 0.22, "slope_cm-1_per_GPa": 1.5, "kinetic_energy_and_motion": "O 80%, P 19%; bends P₂O₇ groups"}, {"frequency_cm-1": 545, "symmetry": "Au", "allowed_in": "infrared", "gruneisen_parameter": 0.27, "slope_cm-1_per_GPa": 1.8, "kinetic_energy_and_motion": "O 83%, P 16%; bends P₂O₇ groups"}, {"frequency_cm-1": 558, "symmetry": "Au", "allowed_in": "infrared", "gruneisen_parameter": 0.23, "slope_cm-1_per_GPa": 1.6, "kinetic_energy_and_motion": "O 78%, P 22%; bends P₂O₇ groups"}, {"frequency_cm-1": 563, "symmetry": "Ag", "allowed_in": "Raman", "gruneisen_parameter": 0.35, "slope_cm-1_per_GPa": 2.4, "kinetic_energy_and_motion": "O 68%, P 32%; bends P₂O₇ groups"}, {"frequency_cm-1": 583, "symmetry": "Ag", "allowed_in": "Raman", "gruneisen_parameter": 0.24, "slope_cm-1_per_GPa": 1.7, "kinetic_energy_and_motion": "O 73%, P 25%; bends P₂O₇ groups"}, {"frequency_cm-1": 608, "symmetry": "Au", "allowed_in": "infrared", "gruneisen_parameter": 0.41, "slope_cm-1_per_GPa": 3.1, "kinetic_energy_and_motion": "O 79%, P 20%; bends P₂O₇ groups"}, {"frequency_cm-1": 616, "symmetry": "Ag", "allowed_in": "Raman", "gruneisen_parameter": 0.42, "slope_cm-1_per_GPa": 3.2, "kinetic_energy_and_motion": "O 77%, P 21%; bends P₂O₇ groups"}, {"frequency_cm-1": 737, "symmetry": "Au", "allowed_in": "infrared", "gruneisen_parameter": 0.47, "slope_cm-1_per_GPa": 4.2, "kinetic_energy_and_motion": "P 51%, O 49%; stretches P–O symmetrically"}, {"frequency_cm-1": 757, "symmetry": "Ag", "allowed_in": "Raman", "gruneisen_parameter": 0.44, "slope_cm-1_per_GPa": 4.1, "kinetic_energy_and_motion": "O 53%, P 46%; stretches P–O symmetrically"}, {"frequency_cm-1": 936, "symmetry": "Au", "allowed_in": "infrared", "gruneisen_parameter": 0.32, "slope_cm-1_per_GPa": 3.7, "kinetic_energy_and_motion": "O 82%, P 18%; stretches P–O"}, {"frequency_cm-1": 938, "symmetry": "Ag", "allowed_in": "Raman", "gruneisen_parameter": 0.31, "slope_cm-1_per_GPa": 3.6, "kinetic_energy_and_motion": "O 84%, P 16%; stretches P–O"}, {"frequency_cm-1": 995, "symmetry": "Au", "allowed_in": "infrared", "gruneisen_parameter": 0.26, "slope_cm-1_per_GPa": 3.1, "kinetic_energy_and_motion": "O 76%, P 24%; stretches P–O"}, {"frequency_cm-1": 1031, "symmetry": "Ag", "allowed_in": "Raman", "gruneisen_parameter": 0.2, "slope_cm-1_per_GPa": 2.5, "kinetic_energy_and_motion": "O 83%, P 17%; stretches P–O"}, {"frequency_cm-1": 1039, "symmetry": "Ag", "allowed_in": "Raman", "gruneisen_parameter": 0.31, "slope_cm-1_per_GPa": 3.9, "kinetic_energy_and_motion": "O 76%, P 24%; stretches P–O antisymmetrically"}, {"frequency_cm-1": 1042, "symmetry": "Au", "allowed_in": "infrared", "gruneisen_parameter": 0.17, "slope_cm-1_per_GPa": 2.2, "kinetic_energy_and_motion": "O 85%, P 15%; stretches P–O antisymmetrically"}, {"frequency_cm-1": 1056, "symmetry": "Au", "allowed_in": "infrared", "gruneisen_parameter": 0.18, "slope_cm-1_per_GPa": 2.4, "kinetic_energy_and_motion": "O 69%, P 31%; stretches P–O"}, {"frequency_cm-1": 1059, "symmetry": "Ag", "allowed_in": "Raman", "gruneisen_parameter": 0.21, "slope_cm-1_per_GPa": 2.7, "kinetic_energy_and_motion": "O 64%, P 36%; stretches P–O"}, {"frequency_cm-1": 1083, "symmetry": "Ag", "allowed_in": "Raman", "gruneisen_parameter": 0.44, "slope_cm-1_per_GPa": 5.8, "kinetic_energy_and_motion": "O 59%, P 41%; stretches P–O antisymmetrically"}, {"frequency_cm-1": 1104, "symmetry": "Au", "allowed_in": "infrared", "gruneisen_parameter": 0.53, "slope_cm-1_per_GPa": 7.2, "kinetic_energy_and_motion": "O 57%, P 43%; stretches P–O antisymmetrically"}, {"frequency_cm-1": 1132, "symmetry": "Ag", "allowed_in": "Raman", "gruneisen_parameter": 0.33, "slope_cm-1_per_GPa": 4.6, "kinetic_energy_and_motion": "O 59%, P 41%; stretches P–O antisymmetrically"}, {"frequency_cm-1": 1134, "symmetry": "Au", "allowed_in": "infrared", "gruneisen_parameter": 0.32, "slope_cm-1_per_GPa": 4.5, "kinetic_energy_and_motion": "O 59%, P 41%; stretches P–O antisymmetrically"}, {"frequency_cm-1": 1176, "symmetry": "Au", "allowed_in": "infrared", "gruneisen_parameter": 0.38, "slope_cm-1_per_GPa": 5.5, "kinetic_energy_and_motion": "O 59%, P 41%; stretches P–O antisymmetrically"}, {"frequency_cm-1": 1192, "symmetry": "Ag", "allowed_in": "Raman", "gruneisen_parameter": 0.41, "slope_cm-1_per_GPa": 6.0, "kinetic_energy_and_motion": "O 60%, P 40%; stretches P–O antisymmetrically"}], "bulk_modulus_GPa": 81, "percent_change_of_axes_for_1_percent_of_volume": {"a": 0.17, "b": 0.19, "c": 0.68}}, "ground_state": {"method": "r²SCAN+U", "program": "dft", "energy_above_hull_meV_per_atom": 5, "magnetic_order": "antiferromagnetic"}, "notes_on_the_results": {"notes": ["The line at 84 cm⁻¹ moves too unevenly on the two sides to have a single slope. Squeezing and stretching give Grüneisen parameters of 0.82 and −3.92. Any other figure for such a line is the mean of the two sides', and counts as no value.", "A separate calculation of its harmonic spectrum, by frozen waves, found no imaginary mode at its own wavevectors."]}, "run_times": {"this_property": ["r²SCAN+U relaxation in a fixed cell, 11 runs (44 atoms, 96 k-points, spin-polarised): from 1.7 min (4 steps) to 3.5 min (6 steps) on 16 vCPUs (AMD EPYC), summing to 27 min.", "r²SCAN+U finite-difference Γ-point phonons with their ground state, 3 runs (44 atoms, 24 k-points, spin-polarised): 17 to 27 min each on 16 vCPUs (AMD EPYC), summing to 68 min.", "Together these used 25 vCPU-hours."]}}